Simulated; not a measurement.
{"formula": "VFeRuGa", "space_group": "F-43m", "property": "relaxed structure and formation energy", "method": {"name": "r²SCAN", "program": "dft", "known_error": "On magnetic metals in our tests, it missed measured formation enthalpies by 0.08 eV per atom and volumes by 2% on average. Its competing phases and elements may have used any of our builds. Put on one zero, their energies agreed within 0.13 meV per atom in nine of ten, but about one magnetic run in fifty ended in another state."}, "notes": ["A learned potential took the relaxation's first steps, and DFT finished it. No distortion of lower symmetry was looked for, except any that an order of spins or orbitals brings, so the crystal may be unstable against one.", "The hull is built from a list of measured and predicted phases of these elements, in the same method. Most of those were relaxed by a learned potential and then loosely by DFT, which in a few left the potential's cell as it was.", "In our tests the cohesive energies of 22 transition metals missed by 0.4 eV per atom on average, and a compound carries its elements' errors in proportion.", "The states at the Fermi level are averaged over about 0.1 eV.", "Our list of phases has no other structure of this formula, so none was compared.", "r²SCAN puts the magnetic metals Cr, Fe and Co too low in energy beside many of their compounds, so one that has been made can seem unstable, most of all where that element is among its competing phases. In our tests, the formation energies of CoSb, Co₂P, Zr₂Co, HfCo₂, FeGe, FeSi and Cr₃Si lay about 0.1 to 0.2 eV per atom above measured ones, but those of Pt's alloys with Cr or Fe (CrPt₃, FePt, FePt₃ and Fe₃Pt) lay about as far below."], "caution": "Some of these results are doubtful; see the notes after them.", "structure": {"cell": {"a": 5.853}, "sites": [["V", "4a", 0, 0, 0], ["Fe", "4c", 0.25, 0.25, 0.25], ["Ru", "4d", 0.75, 0.75, 0.75], ["Ga", "4b", 0.5, 0.5, 0.5]], "relaxed_in": "r²SCAN", "before_relaxation": {"source": "a calculated one from the Open Quantum Materials Database", "space_group": "F-43m", "cell": {"a": 5.879}, "sites": [["V", "4a", 0, 0, 0], ["Fe", "4c", 0.25, 0.25, 0.25], ["Ru", "4d", 0.75, 0.75, 0.75], ["Ga", "4b", 0.5, 0.5, 0.5]]}}, "values": {"formation_energy_eV_per_atom": -0.312, "energy_above_hull_meV_per_atom": 57, "cohesive_energy_eV_per_atom": 4.93, "band_gap_eV": 0.0, "states_at_fermi_level_per_eV_per_atom": 0.08, "unenhanced_sommerfeld_coefficient_mJ_per_K2_per_mol_of_atoms": 0.2, "density_g_per_cm3": 9.2, "volume_Å3_per_atom": 12.53, "magnetic_order": "antiferromagnetic", "kind_of_order_is_decided_in_this_method": true, "net_moment_μB_per_formula_unit": 0.0, "dimensions_of_bonding": 3, "is_polar": false, "nearest_neighbours_Å": {"Fe–Ga": 2.53, "V–Fe": 2.53, "V–Ru": 2.53}, "neighbours": {"V": "4 Fe at 2.53 Å, 4 Ru at 2.53 Å and 6 Ga at 2.93 Å", "Fe": "4 V at 2.53 Å, 4 Ga at 2.53 Å and 6 Ru at 2.93 Å", "Ru": "4 V at 2.53 Å, 4 Ga at 2.53 Å and 6 Fe at 2.93 Å", "Ga": "4 Fe at 2.53 Å, 4 Ru at 2.53 Å and 6 V at 2.93 Å"}, "lowest_mixture_of_other_formulas": [{"formula": "Ru2VGa", "space_group": "Fm-3m", "share_of_atoms": 0.444, "formation_energy_eV_per_atom": -0.554, "structure_is_from": "the Materials Project"}, {"formula": "Fe3Ga", "space_group": "Pm-3m", "share_of_atoms": 0.333, "formation_energy_eV_per_atom": -0.126, "structure_is_from": "the Materials Project"}, {"formula": "V5RuGa2", "space_group": "P-4m2", "share_of_atoms": 0.222, "formation_energy_eV_per_atom": -0.364, "structure_is_by_analogy": true}], "energy_above_that_mixture_meV_per_atom": 57}, "notes_on_the_results": {"notes": ["The formation energy is relative to bcc V, ferromagnetic bcc Fe, hcp Ru and α-Ga.", "Only some starts reach its moments, and DFT often gives such a metal moments that the real one lacks, so this one's may not be real.", "It has no gap, as the valence and conduction bands overlap, by at least 0.28 eV."]}, "run_times": {"relaxation_and_ground_state": ["The learned potential PET-OMat, first guess at the structure, which DFT may not use (4 atoms): 11 s on 4 vCPUs (AMD EPYC).", "r²SCAN single point, 12 runs: from 4 s (4 atoms, 864 k-points, light settings) to 80 s (16 atoms, 216 k-points, spin-polarised, light settings) on 4 vCPUs, summing to 4.2 min.", "r²SCAN single point (8 atoms, 2,048 k-points, spin-polarised): 25 s on 16 vCPUs (AMD EPYC).", "r²SCAN relaxation, 3 runs (4 atoms): from 7 s (9×9×9 k-mesh, 5 steps) to 25 s (16×16×16 k-mesh, 2 steps) on 4 vCPUs, summing to 45 s.", "r²SCAN relaxation, 3 runs (8 atoms, spin-polarised): from 20 s (500 k-points, 6 steps) to 32 s (360 k-points, 11 steps) on 16 vCPUs (AMD EPYC), summing to 79 s.", "r²SCAN single point (4 atoms, 8×8×8 k-mesh, spin-polarised, light settings): 15 s on 4 vCPUs (Intel Xeon).", "r²SCAN single point with band energies, 3 runs (8 atoms, 2,048 k-points, spin-polarised): from 24 s (bands at 9 k-points) to 54 s (bands at 739 k-points) on 16 vCPUs (AMD EPYC), summing to 1.9 min.", "Together these used 80 vCPU-minutes."]}}